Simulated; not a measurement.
{"formula": "VBO4", "space_group": "P-1", "property": "orbital make-up of the electronic states", "method": {"name": "r²SCAN, with Löwdin's projections of the states", "program": "our DFT code", "known_error": "In our tests on 61 crystals, our DFT code and VASP agreed within 0.05 eV on a centre and 1 point on a share nine times in ten, but another choice of orbitals often changes a share by 10 to 60% of itself, and typically moves a centre by 0.1 eV, or by 0.3 for an early metal's d and 0.7 for a metal's p."}, "notes": ["Our DFT code projects the states on free atoms' orbitals, made orthogonal by Löwdin's method, and our own script averages over energy, so counts and shares are approximate.", "A shell's centre is the mean energy of the middle 80% of its filled states, over all its element's atoms, and its marks are the means around their 10% and 90% points. Its count includes its share of the bonds, so a formally empty shell has one too.", "What a shell has below the lowest energy that is counted, as in the 2s bands of N, O and F, is left out, so its count can be short.", "Energies are from the valence-band top, and states are counted down to −12 eV. A shell may have gaps between its marks, so its centre is a mean and needn't be a level. Weight in a distant band can pull a mark far out, and the centre too.", "The shares of the highest filled and the lowest empty state are means over any states that are degenerate with them. Those within 0.3 eV can differ, since a flatter band nearby can outweigh that state.", "The rest of the states lies in shells that aren't named, such as most elements' outer s, or in no orbital, as between the atoms. Most metals' empty p shells aren't projected on, so their neighbours' counts and shares take in part of that weight.", "The remaining notes are on the crystal's structure and ground state.", "In our tests on thirteen oxides of pentavalent V, the gap in r²SCAN was from 13% narrower than the measured one to 30% wider, and more often wider."], "structure": {"cell": {"a": 7.872, "b": 7.894, "c": 8.219, "alpha": 106.56, "beta": 116.89, "gamma": 93.32}, "sites": [["V", "2i", -0.0034, 0.3497, 0.2343], ["V", "2i", 0.3087, 0.1876, 0.9009], ["V", "2i", 0.4314, 0.7805, 0.5337], ["B", "2i", 0.0041, 0.7424, 0.4332], ["B", "2i", 0.3165, 0.9262, 0.1031], ["B", "2i", 0.3927, 0.4595, 0.2462], ["O", "2i", -0.0088, 0.2354, 0.3808], ["O", "2i", 0.0614, 0.4512, 0.6879], ["O", "2i", 0.1317, 0.1604, 0.6702], ["O", "2i", 0.1594, 0.7671, 0.0117], ["O", "2i", 0.2003, 0.8115, 0.4696], ["O", "2i", 0.2238, 0.4027, 0.2663], ["O", "2i", 0.2391, 0.0522, 0.9975], ["O", "2i", 0.344, 0.4076, 0.0447], ["O", "2i", 0.387, 0.0221, 0.3112], ["O", "2i", 0.4676, 0.6535, 0.3469], ["O", "2i", 0.4587, 0.6436, 0.6649], ["O", "2i", 0.4808, 0.867, 0.0823]], "relaxed_in": "r²SCAN", "starting_structure": "a calculated one from the Alexandria database"}, "values": {"filled_shells": {"V 3d": {"electrons_per_atom": 2.9, "centre_eV": -3.5, "lower_mark_eV": -6.1, "upper_mark_eV": -1.5}, "B 2p": {"electrons_per_atom": 0.9, "centre_eV": -5.26, "lower_mark_eV": -5.7, "upper_mark_eV": -3.9}, "O 2p": {"electrons_per_atom": 4.8, "centre_eV": -2.71, "lower_mark_eV": -6.0, "upper_mark_eV": -0.5}}, "shares_within_0.3_eV_of_the_valence_band_top_percent": {"O 2p": 97, "V 3d": 1, "the rest": 1}, "shares_within_0.3_eV_of_the_conduction_band_bottom_percent": {"V 3d": 73, "O 2p": 20, "B 2p": 2, "the rest": 4}, "shares_of_the_highest_filled_state_percent": {"O 2p": 98, "V 3d": 1, "the rest": 1}, "shares_of_the_lowest_empty_state_percent": {"V 3d": 75, "O 2p": 17, "B 2p": 2, "the rest": 6}}, "ground_state": {"method": "r²SCAN", "program": "our DFT code", "energy_above_hull_meV_per_atom": 47, "magnetic_order": "none"}, "notes_on_the_results": {"notes": ["The remaining notes are on the crystal's structure and ground state.", "Another structure of this formula, one from the Materials Project in space group I-4, lies 30 meV per atom below the crystal."]}, "run_times": {"this_property": ["Our DFT code, r²SCAN single point with density of states (36 atoms, 4×4×4 k-mesh, 8×8×8 k-mesh for the density of states): 2.3 min on 16 vCPUs (AMD EPYC)."]}}